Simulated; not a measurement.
{"formula": "Ag3SbS4", "space_group": "I-42m", "property": "point defect", "of": {"defect": "S vacancy"}, "method": {"name": "DD-RSH-CAM supercell at one k-point, with the atoms held where r²SCAN left them after a search in PBEsol, and corrected for its size", "program": "VASP 6.6.1, with our DFT code for the band gap and the permittivities, and pydefect 0.10.1 for the correction", "known_error": "Seven anion vacancies' levels were 0.2 eV from measured ones on average."}, "notes": ["Those differ slightly, which adds to the error of any difference between the runs, and can by itself fail a check.", "The remaining notes are on the crystal's structure and ground state.", "r²SCAN puts Cu's and Ag's filled d levels too high, so such a compound's gap is typically 0.6 to 1.1 eV too narrow, and can close."], "caution": "Some of these results are doubtful; see the notes after them.", "values": {"host_band_gap_eV": 1.47, "stable_charges": [0], "further_charges_may_be_stable": true, "transition_levels": []}, "structure": {"cell": {"a": 5.813, "c": 11.484}, "sites": [["Ag", "2a", 0, 0, 0], ["Ag", "4d", 0, 0.5, 0.25], ["Sb", "2b", 0, 0, 0.5], ["S", "8i", 0.2356, 0.2356, 0.3796]], "relaxed_in": "r²SCAN", "starting_structure": "a calculated one from the Open Quantum Materials Database"}, "ground_state": {"method": "r²SCAN", "program": "our DFT code", "energy_above_hull_meV_per_atom": 14, "magnetic_order": "none"}, "notes_on_the_results": {"notes": ["Charges from +2 to 0 were calculated, in a supercell of 48 atoms whose images lie 10.8 Å apart. There, at one mean-value k-point, away from Γ, VASP relaxed six defect structures with PBEsol, and then, with r²SCAN, the best at each charge that the defect held. A relaxation stops, often at its first step in the second functional, once it is predicted to gain under 4 meV more in the first or 8 meV in the second, and that gain is counted. One that runs out of steps may have up to 50 meV left. The size correction (after Kumagai and Oba) uses a static permittivity taken as 10.1 to 10.8 by axis. In our DFT code's perturbation theory with r²SCAN a polar vibration is too near zero in frequency to fix the permittivity, and that vibration is taken as real and very soft. That functional gives this crystal a direct gap of only 0.50 eV, so the permittivity is a rough one, from a coarse k-mesh that avoids the points of high symmetry.", "VASP then ran DD-RSH-CAM on one of the defect's structures and on the perfect cell, with the atoms held. Those are the states that were stable in r²SCAN or might become so, and the hybrid hasn't tested any other charge. The valence-band top is the perfect cell's highest level, moved by r²SCAN's step from its k-point to the true top, and the gap of 1.5 eV is DD-RSH-CAM's by our DFT code. These values leave out spin–orbit coupling, which narrows the ground state's gap by 0.04 eV. DD-RSH-CAM's share of exact exchange falls from 100% at short range to 12% at long range, which is the inverse of the crystal's electronic permittivity, and is half way between at 0.4 Å.", "The defect is neutral at every Fermi level, with no level found in the gap. No positive state was found to be stable in the gap. No negative state was found to be stable in the gap.", "Counting from the valence-band top, the study from r²SCAN's energies, in HSE06's gap of 1.2 eV, has no level in the gap.", "At a charge of 0, its nearest Sb (at first 2.38 Å away) moves about 0.35 Å inwards, and its 3 nearest Ag (at first 2.54 to 2.58 Å away) move about 0.8 Å outwards.", "At a charge of 0, DD-RSH-CAM leaves a force of 0.8 eV/Å, net of any in the perfect cell, on an atom, so that state might gain up to some tenths of an eV by relaxing.", "No run was made at a negative charge, since the search stops where PBEsol shows no level of the defect's own for more electrons, so such a state isn't ruled out.", "Another form of this crystal is 5 meV per atom lower, so this one may be unstable to a distortion that this supercell can't hold."]}, "run_times": {"this_property": ["Our DFT code, r²SCAN DFPT permittivity and Born charges with their ground state (8 atoms, 200 k-points, further k-points of its own for the field's response): 26 s on 16 vCPUs (AMD EPYC).", "Our DFT code, RPA@r²SCAN dielectric matrix at one q-point with its ground state (8 atoms, 4 k-points, 809 empty bands, 150 eV screening cutoff): 13 s on 16 vCPUs (AMD EPYC).", "Our DFT code, DD-RSH-CAM single point (8 atoms, 75 k-points): 44 s on 16 vCPUs (AMD EPYC).", "Our DFT code, DD-RSH-CAM's screened stand-in single point with band energies (8 atoms, 75 k-points, bands at 4 k-points): 61 s on 16 vCPUs (AMD EPYC).", "Our DFT code, HSE06 single point with band energies (8 atoms, 75 k-points, bands at 4 k-points): 71 s on 16 vCPUs (AMD EPYC).", "Our DFT code, r²SCAN single point with band energies (8 atoms, 5×5×5 k-mesh, bands at 4 k-points): 10 s on 4 vCPUs (AMD EPYC).", "Our DFT code, r²SCAN DFPT permittivity and Born charges with their ground state (8 atoms, 75 k-points): 9.6 min on 4 vCPUs (AMD EPYC).", "Our DFT code, r²SCAN DFPT Γ-point phonons with their ground state (8 atoms, 75 k-points): 8.2 min on 16 vCPUs (AMD EPYC).", "pydefect, finite-size charge corrections, 3 runs: 2 to 3 s each on 4 vCPUs (AMD EPYC), summing to 7 s.", "Its runs, timed or not, include those on the perfect crystal, and the semilocal search for the defect's structures."]}}